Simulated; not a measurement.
{"material": "amorphous Be₂Y₂O₅ on 4H-SiC", "family": "amorphous insulators on GaN and silicon carbide", "design": {"channel": "4H-SiC", "host": "Y", "guest": "Be", "share": 0.5, "nitrogen": 0}, "what": "one periodic stack of amorphous Be₂Y₂O₅ and 4H-SiC(0001), with two interfaces", "formula": "Be24Y24C120H24O72Si120", "method": "Quenched from the melt with the learned potential PET-MAD, and partly relaxed in r²SCAN with the channel's inner planes held. The barriers use this stack's line-up, HSE06 edges for the channel, and dielectric-dependent PBE0 edges for the vibrating glass. The channel is two mirrored halves, whose backs are capped with hydrogen and face each other across a gap.", "check_against_measurements": {"summary": "Barriers for holes were compared with 18 photoemission values from three groups, mostly of simple oxides on GaN. A change of insulator within one group's values was 0.63 eV off, against 1.03 eV for predicting no change, but among the metal oxides alone it was hardly better than predicting no change. Barriers for electrons failed the same check (1.6 eV off, no better than no change), and oxynitrides, the interface's own dipole and the other properties are unchecked.", "properties": {"barrier for holes": {"bar": "missed, with an error in a change of 0.63 eV, where 0.5 was allowed and predicting no change gives 1.03", "least_change_taken_as_resolved": "0.65 eV"}}, "failed": {"barrier for electrons": "an error in a change of 1.63 eV, against a bar of 0.50 and 1.60 for predicting no change"}}, "known_limit": "Against 12 measured cases on GaN and SiC, ten of this method's conduction edges were within about 0.8 eV, as often high as low. MgO's was about 3 eV too low, and that of an oxide of Al and Ti 1.5 eV too high. So a change in the barrier for electrons between insulators was no better than predicting none.", "caveats": ["By our own rule, a cell is partly crystallised if its cations' strongest Bragg peak is over half a perfect crystal's. Glassy ones have 0.15 to 0.4 of it, and some lie between.", "The hybrid's gaps of these glasses can miss those of real films by about 2 eV either way. Silica's is 9.9 eV against a measured 8.9 (Afanas'ev and Stesmans, 2000), and MgO's barriers on GaN are 2.3 eV for holes and 0.1 for electrons, against a measured 1.2 and 2.8 (Supardan and colleagues, 2019)."], "quench_ps": 13.8, "partly_crystallised": false, "strongest_bragg_peak_of_the_cations": 0.161, "barriers_ev": {"electrons": 0.919, "holes": 2.523}, "r2scan_gap_at_one_k_point_ev": 3.019, "largest_force_left_ev_angstrom": 0.039, "structure_from_learned_potential": {"lattice_angstrom": [[9.228, 5.328, 0.0], [-9.228, 5.328, 0.0], [0.0, 0.0, 44.374]], "sites_fractional": [["Si", 0.0002, 0.5034, 0.6182], ["Si", 0.1701, 0.8381, 0.6169], ["Si", 0.9939, 0.9996, 0.6199], ["Si", 0.1708, 0.341, 0.6177], ["Si", 0.3389, 0.6726, 0.6173], ["Si", 0.3326, 0.1674, 0.6173], ["Si", 0.4999, 0.5004, 0.6177], ["Si", 0.666, 0.8385, 0.6167], ["Si", 0.4984, 0.0048, 0.6182], ["Si", 0.667, 0.3342, 0.6163], ["Si", 0.8259, 0.6609, 0.6192], ["Si", 0.8348, 0.1676, 0.618], ["C", 0.1685, 0.6693, 0.604], ["C", 0.3333, 0.003, 0.6024], ["C", 0.164, 0.1682, 0.6053], ["C", 0.3361, 0.5036, 0.6031], ["C", 0.5003, 0.8391, 0.6032], ["C", 0.4988, 0.3341, 0.603], ["C", 0.6652, 0.6684, 0.6041], ["C", 0.8338, 0.0023, 0.6028], ["C", 0.668, 0.1675, 0.6039], ["C", 0.8339, 0.5016, 0.6031], ["C", 0.9966, 0.832, 0.6057], ["C", 0.0013, 0.3363, 0.6044], ["Si", 0.1669, 0.667, 0.5611], ["Si", 0.3335, 0.0005, 0.5604], ["Si", 0.1657, 0.1667, 0.5615], ["Si", 0.3339, 0.5005, 0.5607], ["Si", 0.4999, 0.8346, 0.5608], ["Si", 0.4995, 0.3334, 0.5607], ["Si", 0.6665, 0.6668, 0.5611], ["Si", 0.8337, 0.0006, 0.5607], ["Si", 0.6668, 0.1664, 0.561], ["Si", 0.8337, 0.5006, 0.5608], ["Si", 0.9988, 0.8329, 0.5617], ["Si", 0.0001, 0.3337, 0.5612], ["C", 0.1667, 0.5, 0.5468], ["C", 0.3333, 0.8333, 0.5468], ["C", 0.1667, 1.0, 0.5468], ["C", 0.3333, 0.3333, 0.5468], ["C", 0.5, 0.6667, 0.5468], ["C", 0.5, 0.1667, 0.5468], ["C", 0.6667, 0.5, 0.5468], ["C", 0.8333, 0.8333, 0.5468], ["C", 0.6667, 1.0, 0.5468], ["C", 0.8333, 0.3333, 0.5468], ["C", 0.0, 0.6667, 0.5468], ["C", 0.0, 0.1667, 0.5468], ["Si", 0.1667, 0.5, 0.5041], ["Si", 0.3333, 0.8333, 0.5041], ["Si", 0.1667, 1.0, 0.5041], ["Si", 0.3333, 0.3333, 0.5041], ["Si", 0.5, 0.6667, 0.5041], ["Si", 0.5, 0.1667, 0.5041], ["Si", 0.6667, 0.5, 0.5041], ["Si", 0.8333, 0.8333, 0.5041], ["Si", 0.6667, 1.0, 0.5041], ["Si", 0.8333, 0.3333, 0.5041], ["Si", 0.0, 0.6667, 0.5041], ["Si", 0.0, 0.1667, 0.5041], ["C", 0.1667, 0.6667, 0.4899], ["C", 0.3333, 0.0, 0.4899], ["C", 0.1667, 0.1667, 0.4899], ["C", 0.3333, 0.5, 0.4899], ["C", 0.5, 0.8333, 0.4899], ["C", 0.5, 0.3333, 0.4899], ["C", 0.6667, 0.6667, 0.4899], ["C", 0.8333, 0.0, 0.4899], ["C", 0.6667, 0.1667, 0.4899], ["C", 0.8333, 0.5, 0.4899], ["C", 0.0, 0.8333, 0.4899], ["C", 0.0, 0.3333, 0.4899], ["Si", 0.1667, 0.6667, 0.4473], ["Si", 0.3333, 0.0, 0.4473], ["Si", 0.1667, 0.1667, 0.4473], ["Si", 0.3333, 0.5, 0.4473], ["Si", 0.5, 0.8333, 0.4473], ["Si", 0.5, 0.3333, 0.4473], ["Si", 0.6667, 0.6667, 0.4473], ["Si", 0.8333, 0.0, 0.4473], ["Si", 0.6667, 0.1667, 0.4473], ["Si", 0.8333, 0.5, 0.4473], ["Si", 0.0, 0.8333, 0.4473], ["Si", 0.0, 0.3333, 0.4473], ["C", 1.0, 0.5, 0.4333], ["C", 0.1667, 0.8333, 0.4333], ["C", 0.0, 0.0, 0.4333], ["C", 0.1667, 0.3333, 0.4333], ["C", 0.3333, 0.6667, 0.4333], ["C", 0.3333, 0.1667, 0.4333], ["C", 0.5, 0.5, 0.4333], ["C", 0.6667, 0.8333, 0.4333], ["C", 0.5, 1.0, 0.4333], ["C", 0.6667, 0.3333, 0.4333], ["C", 0.8333, 0.6667, 0.4333], ["C", 0.8333, 0.1667, 0.4333], ["Si", 1.0, 0.5, 0.3906], ["Si", 0.1667, 0.8333, 0.3906], ["Si", 0.0, 0.0, 0.3906], ["Si", 0.1667, 0.3333, 0.3906], ["Si", 0.3333, 0.6667, 0.3906], ["Si", 0.3333, 0.1667, 0.3906], ["Si", 0.5, 0.5, 0.3906], ["Si", 0.6667, 0.8333, 0.3906], ["Si", 0.5, 1.0, 0.3906], ["Si", 0.6667, 0.3333, 0.3906], ["Si", 0.8333, 0.6667, 0.3906], ["Si", 0.8333, 0.1667, 0.3906], ["C", 0.1667, 0.6667, 0.3764], ["C", 0.3333, 0.0, 0.3764], ["C", 0.1667, 0.1667, 0.3764], ["C", 0.3333, 0.5, 0.3764], ["C", 0.5, 0.8333, 0.3764], ["C", 0.5, 0.3333, 0.3764], ["C", 0.6667, 0.6667, 0.3764], ["C", 0.8333, 0.0, 0.3764], ["C", 0.6667, 0.1667, 0.3764], ["C", 0.8333, 0.5, 0.3764], ["C", 0.0, 0.8333, 0.3764], ["C", 0.0, 0.3333, 0.3764], ["H", 0.1667, 0.6667, 0.3523], ["H", 0.3333, 0.0, 0.3523], ["H", 0.1667, 0.1667, 0.3523], ["H", 0.3333, 0.5, 0.3523], ["H", 0.5, 0.8333, 0.3523], ["H", 0.5, 0.3333, 0.3523], ["H", 0.6667, 0.6667, 0.3523], ["H", 0.8333, 0.0, 0.3523], ["H", 0.6667, 0.1667, 0.3523], ["H", 0.8333, 0.5, 0.3523], ["H", 0.0, 0.8333, 0.3523], ["H", 0.0, 0.3333, 0.3523], ["Si", 0.0008, 0.5018, 1.0], ["Si", 0.1677, 0.8305, 0.9983], ["Si", 0.0022, 0.0027, 0.9989], ["Si", 0.163, 0.3359, 0.0007], ["Si", 0.3383, 0.6676, 0.9989], ["Si", 0.3339, 0.1671, 0.0008], ["Si", 0.5007, 0.4997, 0.0013], ["Si", 0.6704, 0.8396, 0.9989], ["Si", 0.5, 0.0026, 0.0001], ["Si", 0.6654, 0.3317, 0.0009], ["Si", 0.8295, 0.6641, 0.9993], ["Si", 0.8352, 0.1711, 0.9985], ["C", 0.1695, 0.6669, 0.0135], ["C", 0.3312, 0.9988, 0.0138], ["C", 0.1681, 0.1696, 0.0137], ["C", 0.3337, 0.5001, 0.0141], ["C", 0.5018, 0.8364, 0.0135], ["C", 0.5006, 0.3331, 0.015], ["C", 0.667, 0.6692, 0.0138], ["C", 0.8363, 0.0046, 0.0133], ["C", 0.6671, 0.167, 0.0138], ["C", 0.8322, 0.5, 0.0138], ["C", 0.9994, 0.8316, 0.0122], ["C", 0.9986, 0.3352, 0.0149], ["Si", 0.1674, 0.6668, 0.0563], ["Si", 0.3325, 0.9992, 0.0566], ["Si", 0.1668, 0.1672, 0.0566], ["Si", 0.3332, 0.5002, 0.0567], ["Si", 0.5003, 0.834, 0.0563], ["Si", 0.5001, 0.3332, 0.0572], ["Si", 0.6671, 0.6675, 0.0565], ["Si", 0.8339, 0.0011, 0.0561], ["Si", 0.667, 0.1666, 0.0566], ["Si", 0.8331, 0.5, 0.0567], ["Si", 0.9998, 0.8328, 0.0559], ["Si", 0.9996, 0.3334, 0.0569], ["C", 0.1667, 0.5, 0.0708], ["C", 0.3333, 0.8333, 0.0708], ["C", 0.1667, 1.0, 0.0708], ["C", 0.3333, 0.3333, 0.0708], ["C", 0.5, 0.6667, 0.0708], ["C", 0.5, 0.1667, 0.0708], ["C", 0.6667, 0.5, 0.0708], ["C", 0.8333, 0.8333, 0.0708], ["C", 0.6667, 1.0, 0.0708], ["C", 0.8333, 0.3333, 0.0708], ["C", 0.0, 0.6667, 0.0708], ["C", 0.0, 0.1667, 0.0708], ["Si", 0.1667, 0.5, 0.1135], ["Si", 0.3333, 0.8333, 0.1135], ["Si", 0.1667, 1.0, 0.1135], ["Si", 0.3333, 0.3333, 0.1135], ["Si", 0.5, 0.6667, 0.1135], ["Si", 0.5, 0.1667, 0.1135], ["Si", 0.6667, 0.5, 0.1135], ["Si", 0.8333, 0.8333, 0.1135], ["Si", 0.6667, 1.0, 0.1135], ["Si", 0.8333, 0.3333, 0.1135], ["Si", 0.0, 0.6667, 0.1135], ["Si", 0.0, 0.1667, 0.1135], ["C", 0.1667, 0.6667, 0.1277], ["C", 0.3333, 0.0, 0.1277], ["C", 0.1667, 0.1667, 0.1277], ["C", 0.3333, 0.5, 0.1277], ["C", 0.5, 0.8333, 0.1277], ["C", 0.5, 0.3333, 0.1277], ["C", 0.6667, 0.6667, 0.1277], ["C", 0.8333, 0.0, 0.1277], ["C", 0.6667, 0.1667, 0.1277], ["C", 0.8333, 0.5, 0.1277], ["C", 0.0, 0.8333, 0.1277], ["C", 0.0, 0.3333, 0.1277], ["Si", 0.1667, 0.6667, 0.1702], ["Si", 0.3333, 0.0, 0.1702], ["Si", 0.1667, 0.1667, 0.1702], ["Si", 0.3333, 0.5, 0.1702], ["Si", 0.5, 0.8333, 0.1702], ["Si", 0.5, 0.3333, 0.1702], ["Si", 0.6667, 0.6667, 0.1702], ["Si", 0.8333, 0.0, 0.1702], ["Si", 0.6667, 0.1667, 0.1702], ["Si", 0.8333, 0.5, 0.1702], ["Si", 0.0, 0.8333, 0.1702], ["Si", 0.0, 0.3333, 0.1702], ["C", 1.0, 0.5, 0.1843], ["C", 0.1667, 0.8333, 0.1843], ["C", 0.0, 0.0, 0.1843], ["C", 0.1667, 0.3333, 0.1843], ["C", 0.3333, 0.6667, 0.1843], ["C", 0.3333, 0.1667, 0.1843], ["C", 0.5, 0.5, 0.1843], ["C", 0.6667, 0.8333, 0.1843], ["C", 0.5, 1.0, 0.1843], ["C", 0.6667, 0.3333, 0.1843], ["C", 0.8333, 0.6667, 0.1843], ["C", 0.8333, 0.1667, 0.1843], ["Si", 1.0, 0.5, 0.227], ["Si", 0.1667, 0.8333, 0.227], ["Si", 0.0, 0.0, 0.227], ["Si", 0.1667, 0.3333, 0.227], ["Si", 0.3333, 0.6667, 0.227], ["Si", 0.3333, 0.1667, 0.227], ["Si", 0.5, 0.5, 0.227], ["Si", 0.6667, 0.8333, 0.227], ["Si", 0.5, 1.0, 0.227], ["Si", 0.6667, 0.3333, 0.227], ["Si", 0.8333, 0.6667, 0.227], ["Si", 0.8333, 0.1667, 0.227], ["C", 0.1667, 0.6667, 0.2412], ["C", 0.3333, 0.0, 0.2412], ["C", 0.1667, 0.1667, 0.2412], ["C", 0.3333, 0.5, 0.2412], ["C", 0.5, 0.8333, 0.2412], ["C", 0.5, 0.3333, 0.2412], ["C", 0.6667, 0.6667, 0.2412], ["C", 0.8333, 0.0, 0.2412], ["C", 0.6667, 0.1667, 0.2412], ["C", 0.8333, 0.5, 0.2412], ["C", 0.0, 0.8333, 0.2412], ["C", 0.0, 0.3333, 0.2412], ["H", 0.1667, 0.6667, 0.2653], ["H", 0.3333, 0.0, 0.2653], ["H", 0.1667, 0.1667, 0.2653], ["H", 0.3333, 0.5, 0.2653], ["H", 0.5, 0.8333, 0.2653], ["H", 0.5, 0.3333, 0.2653], ["H", 0.6667, 0.6667, 0.2653], ["H", 0.8333, 0.0, 0.2653], ["H", 0.6667, 0.1667, 0.2653], ["H", 0.8333, 0.5, 0.2653], ["H", 0.0, 0.8333, 0.2653], ["H", 0.0, 0.3333, 0.2653], ["Y", 0.0435, 0.6295, 0.7615], ["Be", 0.485, 0.1614, 0.9497], ["O", 0.7902, 0.2329, 0.7738], ["O", 0.1027, 0.6089, 0.7134], ["O", 0.3568, 0.6721, 0.654], ["O", 0.3607, 0.303, 0.74], ["Y", 0.57, 0.763, 0.6976], ["O", 0.6766, 0.8451, 0.9625], ["O", 0.4657, 0.5938, 0.8467], ["O", 0.0837, 0.8972, 0.9033], ["O", 0.6662, 0.7814, 0.8104], ["O", 0.3709, 0.9019, 0.8757], ["Y", 0.3124, 0.6592, 0.8622], ["Be", 0.3511, 0.9159, 0.8378], ["Y", 0.9732, 0.0161, 0.9171], ["O", 0.0028, 0.0046, 0.8195], ["O", 0.2519, 0.8741, 0.7549], ["Y", 0.1842, 0.0303, 0.7399], ["Be", 0.6598, 0.0907, 0.7617], ["Be", 0.3879, 0.9445, 0.7267], ["O", 0.8495, 0.1978, 0.9618], ["Be", 0.529, 0.97, 0.8639], ["O", 0.6645, 0.3423, 0.6528], ["Y", 0.7451, 0.2604, 0.9117], ["O", 0.9614, 0.7786, 0.7729], ["O", 0.645, 0.9496, 0.7753], ["Be", 0.6427, 0.8898, 0.8965], ["Y", 0.4138, 0.2716, 0.811], ["Be", 0.6459, 0.4709, 0.6679], ["O", 0.4954, 0.0213, 0.9628], ["Y", 0.804, 0.8549, 0.7626], ["O", 0.9416, 0.1283, 0.8748], ["Be", 0.97, 0.987, 0.6946], ["Y", 0.2618, 0.419, 0.7625], ["O", 0.0143, 0.0105, 0.9628], ["O", 0.4549, 0.4841, 0.9022], ["O", 0.8913, 0.7091, 0.8421], ["O", 0.6426, 0.6759, 0.7348], ["O", 0.996, 0.4941, 0.9631], ["Y", 0.4012, 0.831, 0.778], ["O", 0.8122, 0.6371, 0.9614], ["O", 0.4702, 0.5003, 0.79], ["O", 0.7594, 0.846, 0.8982], ["O", 0.1625, 0.634, 0.9029], ["Be", 0.7358, 0.4784, 0.947], ["O", 0.1462, 0.2896, 0.8017], ["O", 0.788, 0.4866, 0.9143], ["O", 0.2561, 0.6167, 0.7611], ["O", 0.5016, 0.4932, 0.9643], ["O", 0.8031, 0.2621, 0.7105], ["Be", 0.0149, 0.1764, 0.7354], ["Be", 0.325, 0.0031, 0.6675], ["O", 0.0905, 0.1622, 0.706], ["Be", 0.0876, 0.4665, 0.8967], ["O", 0.8033, 0.9582, 0.7027], ["O", 0.6725, 0.8589, 0.6532], ["Be", 0.7817, 0.3782, 0.7818], ["Be", 0.4795, 0.4822, 0.8681], ["Y", 0.2972, 0.071, 0.8852], ["O", 0.0034, 0.5084, 0.6551], ["O", 0.3432, 0.031, 0.7027], ["Y", 0.9476, 0.2845, 0.8158], ["Y", 0.5958, 0.1873, 0.6928], ["O", 0.8395, 0.1579, 0.6553], ["Be", 0.8025, 0.1327, 0.8624], ["O", 0.5823, 0.3953, 0.7003], ["Be", 0.6556, 0.9414, 0.8114], ["O", 0.0069, 0.8747, 0.7095], ["Be", 0.8123, 0.9988, 0.6675], ["Be", 0.998, 0.3469, 0.9511], ["O", 0.6524, 0.3258, 0.9627], ["Be", 0.0935, 0.2613, 0.8793], ["Y", 0.8298, 0.8754, 0.8476], ["O", 0.3527, 0.1762, 0.9635], ["O", 0.965, 0.9942, 0.6564], ["Y", 0.0962, 0.8699, 0.8127], ["O", 0.0282, 0.3282, 0.7405], ["O", 0.1859, 0.2031, 0.8975], ["O", 0.6634, 0.0351, 0.8845], ["O", 0.9834, 0.3433, 0.9161], ["O", 0.4903, 0.7689, 0.9032], ["O", 0.923, 0.473, 0.8043], ["O", 0.1733, 0.8175, 0.9611], ["Be", 0.2666, 0.6464, 0.7222], ["O", 0.3292, 0.1541, 0.6543], ["O", 0.1933, 0.3723, 0.6553], ["Y", 0.5972, 0.6706, 0.9309], ["O", 0.9991, 0.0748, 0.7609], ["O", 0.5095, 0.9235, 0.8299], ["O", 0.2414, 0.7675, 0.8212], ["O", 0.5059, 0.4921, 0.6551], ["O", 0.3058, 0.5209, 0.7042], ["O", 0.5288, 0.3832, 0.8527], ["Y", 0.0054, 0.3493, 0.6887], ["Y", 0.7686, 0.4718, 0.8405], ["O", 0.8242, 0.4577, 0.7491], ["O", 0.8026, 0.6299, 0.6564], ["Y", 0.0058, 0.6817, 0.9265], ["O", 0.4099, 0.8064, 0.7195], ["O", 0.3231, 0.0493, 0.8371], ["O", 0.1867, 0.856, 0.654], ["O", 0.8098, 0.2944, 0.8606], ["O", 0.1482, 0.3421, 0.9634], ["O", 0.7832, 0.0624, 0.8296], ["Y", 0.3598, 0.8289, 0.9319], ["Be", 0.0911, 0.12, 0.7939], ["O", 0.3571, 0.6728, 0.9622], ["Y", 0.3173, 0.3333, 0.936], ["Y", 0.6067, 0.4642, 0.7482], ["Be", 0.8629, 0.3182, 0.7424], ["O", 0.6383, 0.3653, 0.7956], ["O", 0.1444, 0.422, 0.8683], ["Y", 0.0116, 0.7052, 0.6835], ["Y", 0.3368, 0.3106, 0.6903], ["Be", 0.291, 0.5305, 0.6697], ["O", 0.4873, 0.16, 0.9147], ["Be", 0.5352, 0.6215, 0.8147], ["O", 0.226, 0.0953, 0.787], ["O", 0.5342, 0.0719, 0.7422], ["O", 0.4815, 0.0157, 0.6549]]}, "structure_after_r2scan": {"lattice_angstrom": [[9.228, 5.328, 0.0], [-9.228, 5.328, 0.0], [0.0, 0.0, 44.374]], "sites_fractional": [["Si", 0.9993, 0.4999, 0.6179], ["Si", 0.1697, 0.8351, 0.6168], ["Si", 0.9944, 0.9968, 0.6195], ["Si", 0.1705, 0.3379, 0.6175], ["Si", 0.3376, 0.6691, 0.6176], ["Si", 0.3329, 0.1643, 0.6176], ["Si", 0.4998, 0.498, 0.6177], ["Si", 0.6656, 0.8355, 0.6172], ["Si", 0.4985, 0.0017, 0.6181], ["Si", 0.6669, 0.3318, 0.6165], ["Si", 0.8259, 0.6586, 0.6192], ["Si", 0.835, 0.1649, 0.6178], ["C", 0.168, 0.6667, 0.604], ["C", 0.3333, 0.0005, 0.6024], ["C", 0.1647, 0.1658, 0.6054], ["C", 0.3357, 0.5011, 0.6031], ["C", 0.5, 0.8359, 0.6035], ["C", 0.4987, 0.3316, 0.6032], ["C", 0.6651, 0.6665, 0.6043], ["C", 0.8333, 0.9993, 0.6028], ["C", 0.668, 0.1655, 0.604], ["C", 0.8332, 0.4992, 0.6031], ["C", 0.9969, 0.8298, 0.6056], ["C", 0.0013, 0.3337, 0.6042], ["Si", 0.1669, 0.6666, 0.5611], ["Si", 0.3336, 0.0002, 0.5605], ["Si", 0.1659, 0.1663, 0.5616], ["Si", 0.334, 0.5002, 0.5608], ["Si", 0.4999, 0.834, 0.561], ["Si", 0.4994, 0.3329, 0.5608], ["Si", 0.6665, 0.6665, 0.5612], ["Si", 0.8335, 0.9999, 0.5608], ["Si", 0.6668, 0.1661, 0.5611], ["Si", 0.8335, 0.5002, 0.5609], ["Si", 0.9986, 0.8323, 0.5617], ["Si", 0.0001, 0.3333, 0.5612], ["C", 0.1667, 0.5, 0.5468], ["C", 0.3333, 0.8333, 0.5468], ["C", 0.1667, 1.0, 0.5468], ["C", 0.3333, 0.3333, 0.5468], ["C", 0.5, 0.6667, 0.5468], ["C", 0.5, 0.1667, 0.5468], ["C", 0.6667, 0.5, 0.5468], ["C", 0.8333, 0.8333, 0.5468], ["C", 0.6667, 1.0, 0.5468], ["C", 0.8333, 0.3333, 0.5468], ["C", 0.0, 0.6667, 0.5468], ["C", 0.0, 0.1667, 0.5468], ["Si", 0.1667, 0.5, 0.5041], ["Si", 0.3333, 0.8333, 0.5041], ["Si", 0.1667, 1.0, 0.5041], ["Si", 0.3333, 0.3333, 0.5041], ["Si", 0.5, 0.6667, 0.5041], ["Si", 0.5, 0.1667, 0.5041], ["Si", 0.6667, 0.5, 0.5041], ["Si", 0.8333, 0.8333, 0.5041], ["Si", 0.6667, 1.0, 0.5041], ["Si", 0.8333, 0.3333, 0.5041], ["Si", 0.0, 0.6667, 0.5041], ["Si", 0.0, 0.1667, 0.5041], ["C", 0.1667, 0.6667, 0.4899], ["C", 0.3333, 0.0, 0.4899], ["C", 0.1667, 0.1667, 0.4899], ["C", 0.3333, 0.5, 0.4899], ["C", 0.5, 0.8333, 0.4899], ["C", 0.5, 0.3333, 0.4899], ["C", 0.6667, 0.6667, 0.4899], ["C", 0.8333, 0.0, 0.4899], ["C", 0.6667, 0.1667, 0.4899], ["C", 0.8333, 0.5, 0.4899], ["C", 0.0, 0.8333, 0.4899], ["C", 0.0, 0.3333, 0.4899], ["Si", 0.1667, 0.6667, 0.4473], ["Si", 0.3333, 0.0, 0.4473], ["Si", 0.1667, 0.1667, 0.4473], ["Si", 0.3333, 0.5, 0.4473], ["Si", 0.5, 0.8333, 0.4473], ["Si", 0.5, 0.3333, 0.4473], ["Si", 0.6667, 0.6667, 0.4473], ["Si", 0.8333, 0.0, 0.4473], ["Si", 0.6667, 0.1667, 0.4473], ["Si", 0.8333, 0.5, 0.4473], ["Si", 0.0, 0.8333, 0.4473], ["Si", 0.0, 0.3333, 0.4473], ["C", 1.0, 0.5, 0.4333], ["C", 0.1667, 0.8333, 0.4333], ["C", 0.0, 0.0, 0.4333], ["C", 0.1667, 0.3333, 0.4333], ["C", 0.3333, 0.6667, 0.4333], ["C", 0.3333, 0.1667, 0.4333], ["C", 0.5, 0.5, 0.4333], ["C", 0.6667, 0.8333, 0.4333], ["C", 0.5, 1.0, 0.4333], ["C", 0.6667, 0.3333, 0.4333], ["C", 0.8333, 0.6667, 0.4333], ["C", 0.8333, 0.1667, 0.4333], ["Si", 1.0, 0.5, 0.3906], ["Si", 0.1667, 0.8333, 0.3906], ["Si", 0.0, 0.0, 0.3906], ["Si", 0.1667, 0.3333, 0.3906], ["Si", 0.3333, 0.6667, 0.3906], ["Si", 0.3333, 0.1667, 0.3906], ["Si", 0.5, 0.5, 0.3906], ["Si", 0.6667, 0.8333, 0.3906], ["Si", 0.5, 1.0, 0.3906], ["Si", 0.6667, 0.3333, 0.3906], ["Si", 0.8333, 0.6667, 0.3906], ["Si", 0.8333, 0.1667, 0.3906], ["C", 0.1667, 0.6667, 0.3764], ["C", 0.3333, 0.0, 0.3764], ["C", 0.1667, 0.1667, 0.3764], ["C", 0.3333, 0.5, 0.3764], ["C", 0.5, 0.8333, 0.3764], ["C", 0.5, 0.3333, 0.3764], ["C", 0.6667, 0.6667, 0.3764], ["C", 0.8333, 0.0, 0.3764], ["C", 0.6667, 0.1667, 0.3764], ["C", 0.8333, 0.5, 0.3764], ["C", 0.0, 0.8333, 0.3764], ["C", 0.0, 0.3333, 0.3764], ["H", 0.1667, 0.6667, 0.3523], ["H", 0.3333, 0.0, 0.3523], ["H", 0.1667, 0.1667, 0.3523], ["H", 0.3333, 0.5, 0.3523], ["H", 0.5, 0.8333, 0.3523], ["H", 0.5, 0.3333, 0.3523], ["H", 0.6667, 0.6667, 0.3523], ["H", 0.8333, 0.0, 0.3523], ["H", 0.6667, 0.1667, 0.3523], ["H", 0.8333, 0.5, 0.3523], ["H", 0.0, 0.8333, 0.3523], ["H", 0.0, 0.3333, 0.3523], ["Si", 0.0, 0.5005, 0.0001], ["Si", 0.1683, 0.8299, 0.998], ["Si", 0.0007, 0.0004, 0.9983], ["Si", 0.1628, 0.3345, 0.0011], ["Si", 0.3347, 0.6652, 0.9995], ["Si", 0.3345, 0.1665, 0.0005], ["Si", 0.4997, 0.4995, 0.0018], ["Si", 0.6667, 0.8359, 0.9985], ["Si", 0.4999, 0.0017, 0.0006], ["Si", 0.6652, 0.331, 0.0013], ["Si", 0.8303, 0.6635, 0.9995], ["Si", 0.834, 0.1697, 0.9985], ["C", 0.1674, 0.6658, 0.0138], ["C", 0.3311, 0.9983, 0.0138], ["C", 0.1673, 0.1675, 0.0133], ["C", 0.3326, 0.4989, 0.0146], ["C", 0.5003, 0.8347, 0.0136], ["C", 0.5003, 0.3326, 0.015], ["C", 0.6673, 0.6684, 0.0137], ["C", 0.8343, 0.0021, 0.0127], ["C", 0.6671, 0.1663, 0.0141], ["C", 0.8322, 0.4993, 0.014], ["C", 0.9998, 0.8312, 0.012], ["C", 0.9979, 0.3338, 0.0148], ["Si", 0.1669, 0.6665, 0.0563], ["Si", 0.3323, 0.9991, 0.0565], ["Si", 0.1667, 0.1667, 0.0564], ["Si", 0.3329, 0.4999, 0.0569], ["Si", 0.5001, 0.8337, 0.0563], ["Si", 0.5, 0.333, 0.0572], ["Si", 0.6672, 0.6675, 0.0565], ["Si", 0.8334, 0.0006, 0.0558], ["Si", 0.6671, 0.1664, 0.0567], ["Si", 0.8331, 0.4999, 0.0567], ["Si", 0.9999, 0.8326, 0.0558], ["Si", 0.9994, 0.3332, 0.0569], ["C", 0.1667, 0.5, 0.0708], ["C", 0.3333, 0.8333, 0.0708], ["C", 0.1667, 1.0, 0.0708], ["C", 0.3333, 0.3333, 0.0708], ["C", 0.5, 0.6667, 0.0708], ["C", 0.5, 0.1667, 0.0708], ["C", 0.6667, 0.5, 0.0708], ["C", 0.8333, 0.8333, 0.0708], ["C", 0.6667, 1.0, 0.0708], ["C", 0.8333, 0.3333, 0.0708], ["C", 0.0, 0.6667, 0.0708], ["C", 0.0, 0.1667, 0.0708], ["Si", 0.1667, 0.5, 0.1135], ["Si", 0.3333, 0.8333, 0.1135], ["Si", 0.1667, 1.0, 0.1135], ["Si", 0.3333, 0.3333, 0.1135], ["Si", 0.5, 0.6667, 0.1135], ["Si", 0.5, 0.1667, 0.1135], ["Si", 0.6667, 0.5, 0.1135], ["Si", 0.8333, 0.8333, 0.1135], ["Si", 0.6667, 1.0, 0.1135], ["Si", 0.8333, 0.3333, 0.1135], ["Si", 0.0, 0.6667, 0.1135], ["Si", 0.0, 0.1667, 0.1135], ["C", 0.1667, 0.6667, 0.1277], ["C", 0.3333, 0.0, 0.1277], ["C", 0.1667, 0.1667, 0.1277], ["C", 0.3333, 0.5, 0.1277], ["C", 0.5, 0.8333, 0.1277], ["C", 0.5, 0.3333, 0.1277], ["C", 0.6667, 0.6667, 0.1277], ["C", 0.8333, 0.0, 0.1277], ["C", 0.6667, 0.1667, 0.1277], ["C", 0.8333, 0.5, 0.1277], ["C", 0.0, 0.8333, 0.1277], ["C", 0.0, 0.3333, 0.1277], ["Si", 0.1667, 0.6667, 0.1702], ["Si", 0.3333, 0.0, 0.1702], ["Si", 0.1667, 0.1667, 0.1702], ["Si", 0.3333, 0.5, 0.1702], ["Si", 0.5, 0.8333, 0.1702], ["Si", 0.5, 0.3333, 0.1702], ["Si", 0.6667, 0.6667, 0.1702], ["Si", 0.8333, 0.0, 0.1702], ["Si", 0.6667, 0.1667, 0.1702], ["Si", 0.8333, 0.5, 0.1702], ["Si", 0.0, 0.8333, 0.1702], ["Si", 0.0, 0.3333, 0.1702], ["C", 1.0, 0.5, 0.1843], ["C", 0.1667, 0.8333, 0.1843], ["C", 0.0, 0.0, 0.1843], ["C", 0.1667, 0.3333, 0.1843], ["C", 0.3333, 0.6667, 0.1843], ["C", 0.3333, 0.1667, 0.1843], ["C", 0.5, 0.5, 0.1843], ["C", 0.6667, 0.8333, 0.1843], ["C", 0.5, 1.0, 0.1843], ["C", 0.6667, 0.3333, 0.1843], ["C", 0.8333, 0.6667, 0.1843], ["C", 0.8333, 0.1667, 0.1843], ["Si", 1.0, 0.5, 0.227], ["Si", 0.1667, 0.8333, 0.227], ["Si", 0.0, 0.0, 0.227], ["Si", 0.1667, 0.3333, 0.227], ["Si", 0.3333, 0.6667, 0.227], ["Si", 0.3333, 0.1667, 0.227], ["Si", 0.5, 0.5, 0.227], ["Si", 0.6667, 0.8333, 0.227], ["Si", 0.5, 1.0, 0.227], ["Si", 0.6667, 0.3333, 0.227], ["Si", 0.8333, 0.6667, 0.227], ["Si", 0.8333, 0.1667, 0.227], ["C", 0.1667, 0.6667, 0.2412], ["C", 0.3333, 0.0, 0.2412], ["C", 0.1667, 0.1667, 0.2412], ["C", 0.3333, 0.5, 0.2412], ["C", 0.5, 0.8333, 0.2412], ["C", 0.5, 0.3333, 0.2412], ["C", 0.6667, 0.6667, 0.2412], ["C", 0.8333, 0.0, 0.2412], ["C", 0.6667, 0.1667, 0.2412], ["C", 0.8333, 0.5, 0.2412], ["C", 0.0, 0.8333, 0.2412], ["C", 0.0, 0.3333, 0.2412], ["H", 0.1667, 0.6667, 0.2653], ["H", 0.3333, 0.0, 0.2653], ["H", 0.1667, 0.1667, 0.2653], ["H", 0.3333, 0.5, 0.2653], ["H", 0.5, 0.8333, 0.2653], ["H", 0.5, 0.3333, 0.2653], ["H", 0.6667, 0.6667, 0.2653], ["H", 0.8333, 0.0, 0.2653], ["H", 0.6667, 0.1667, 0.2653], ["H", 0.8333, 0.5, 0.2653], ["H", 0.0, 0.8333, 0.2653], ["H", 0.0, 0.3333, 0.2653], ["Y", 0.0382, 0.6053, 0.7609], ["Be", 0.4905, 0.1611, 0.9501], ["O", 0.784, 0.2123, 0.774], ["O", 0.1019, 0.5927, 0.713], ["O", 0.3528, 0.6655, 0.6543], ["O", 0.3613, 0.2864, 0.74], ["Y", 0.5844, 0.7621, 0.6993], ["O", 0.6634, 0.8328, 0.9619], ["O", 0.4698, 0.5657, 0.8473], ["O", 0.1034, 0.9014, 0.9013], ["O", 0.6624, 0.7584, 0.8115], ["O", 0.3792, 0.8989, 0.878], ["Y", 0.3305, 0.6513, 0.8639], ["Be", 0.3544, 0.8981, 0.8401], ["Y", 0.9952, 0.0176, 0.9155], ["O", 0.9794, 0.9673, 0.8147], ["O", 0.2489, 0.8545, 0.7554], ["Y", 0.187, 0.0169, 0.7391], ["Be", 0.6529, 0.0694, 0.7629], ["Be", 0.3887, 0.9271, 0.7269], ["O", 0.8479, 0.198, 0.9617], ["Be", 0.5363, 0.9544, 0.8674], ["O", 0.6634, 0.3387, 0.6531], ["Y", 0.7536, 0.2519, 0.9146], ["O", 0.9572, 0.7504, 0.7739], ["O", 0.6357, 0.9306, 0.778], ["Be", 0.6582, 0.8838, 0.8994], ["Y", 0.4071, 0.2507, 0.8105], ["Be", 0.645, 0.467, 0.6679], ["O", 0.4982, 0.0204, 0.9633], ["Y", 0.8097, 0.8389, 0.7677], ["O", 0.9568, 0.1257, 0.873], ["Be", 0.9761, 0.9804, 0.6936], ["Y", 0.2508, 0.3917, 0.7621], ["O", 0.0098, 0.004, 0.962], ["O", 0.4738, 0.4778, 0.9034], ["O", 0.8892, 0.6864, 0.8435], ["O", 0.6508, 0.6712, 0.7366], ["O", 0.991, 0.4902, 0.963], ["Y", 0.3939, 0.8059, 0.7787], ["O", 0.8159, 0.636, 0.9611], ["O", 0.4641, 0.4802, 0.7897], ["O", 0.7779, 0.8432, 0.8992], ["O", 0.1733, 0.6296, 0.9032], ["Be", 0.76, 0.4765, 0.9481], ["O", 0.1393, 0.2642, 0.802], ["O", 0.802, 0.4834, 0.9148], ["O", 0.2501, 0.5928, 0.7611], ["O", 0.4987, 0.4945, 0.9649], ["O", 0.7984, 0.2488, 0.7096], ["Be", 0.0027, 0.1525, 0.7332], ["Be", 0.3251, 0.9937, 0.6674], ["O", 0.0966, 0.1524, 0.7057], ["Be", 0.0969, 0.4624, 0.897], ["O", 0.8128, 0.961, 0.7026], ["O", 0.6738, 0.8551, 0.6538], ["Be", 0.7772, 0.3589, 0.7821], ["Be", 0.4775, 0.4545, 0.8694], ["Y", 0.3269, 0.0864, 0.8836], ["O", 0.0005, 0.5021, 0.6548], ["O", 0.3429, 0.0138, 0.7029], ["Y", 0.9394, 0.2589, 0.8155], ["Y", 0.5922, 0.1811, 0.6926], ["O", 0.8429, 0.1547, 0.6549], ["Be", 0.8084, 0.1206, 0.8638], ["O", 0.5833, 0.3927, 0.7006], ["Be", 0.6488, 0.9184, 0.8138], ["O", 0.0108, 0.8664, 0.7086], ["Be", 0.8165, 0.9967, 0.6671], ["Be", 0.0026, 0.3454, 0.9516], ["O", 0.6572, 0.3257, 0.963], ["Be", 0.1076, 0.2592, 0.8783], ["Y", 0.8267, 0.8513, 0.8483], ["O", 0.3564, 0.1773, 0.9631], ["O", 0.9658, 0.9891, 0.6561], ["Y", 0.0991, 0.8514, 0.8131], ["O", 0.0184, 0.3067, 0.7399], ["O", 0.2028, 0.2067, 0.8967], ["O", 0.6754, 0.0272, 0.8874], ["O", 0.9931, 0.3386, 0.9164], ["O", 0.5044, 0.7599, 0.9035], ["O", 0.9184, 0.4507, 0.8045], ["O", 0.1771, 0.8177, 0.9608], ["Be", 0.2669, 0.6282, 0.7221], ["O", 0.331, 0.1487, 0.6549], ["O", 0.1922, 0.3662, 0.6552], ["Y", 0.6258, 0.661, 0.9314], ["O", 0.997, 0.0579, 0.7596], ["O", 0.5089, 0.8917, 0.8344], ["O", 0.2449, 0.7509, 0.8225], ["O", 0.5049, 0.4881, 0.6554], ["O", 0.3041, 0.5066, 0.7043], ["O", 0.5033, 0.334, 0.8554], ["Y", 0.0039, 0.3439, 0.6882], ["Y", 0.7677, 0.448, 0.8412], ["O", 0.8178, 0.4359, 0.7494], ["O", 0.8032, 0.6274, 0.6566], ["Y", 0.0207, 0.685, 0.9252], ["O", 0.4105, 0.7885, 0.7207], ["O", 0.3261, 0.0293, 0.8359], ["O", 0.1857, 0.8504, 0.6539], ["O", 0.8126, 0.2789, 0.8607], ["O", 0.1478, 0.3391, 0.9638], ["O", 0.7782, 0.0408, 0.8314], ["Y", 0.3741, 0.827, 0.9326], ["Be", 0.0831, 0.0962, 0.7925], ["O", 0.3434, 0.6652, 0.963], ["Y", 0.3215, 0.3375, 0.9368], ["Y", 0.6059, 0.454, 0.7488], ["Be", 0.8545, 0.2959, 0.742], ["O", 0.6359, 0.3494, 0.7966], ["O", 0.159, 0.4198, 0.8694], ["Y", 0.0131, 0.6955, 0.6831], ["Y", 0.3363, 0.3048, 0.69], ["Be", 0.2943, 0.5237, 0.6696], ["O", 0.504, 0.1593, 0.9153], ["Be", 0.5324, 0.5979, 0.8149], ["O", 0.2189, 0.0728, 0.7871], ["O", 0.5325, 0.0545, 0.7423], ["O", 0.4821, 0.0111, 0.6549]]}, "definitions": "The barrier for holes is the channel's valence edge less the insulator's, and that for electrons is the insulator's conduction edge less the channel's. By our own rule, the glass's valence edge passes over one filled level for every 20 anions, which in oxides usually puts it 0.2 to 0.7 eV under the highest, and with nitrogen can put it further. Its conduction edge passes over up to as many empty levels that are spread over fewer than ten atoms.", "run_times": ["r²SCAN and HSE06 on the channel's crystal (8 atoms): 8 s on 16 vCPUs (Intel Xeon).", "melt, quench and vibrations of the glass with PET-MAD, 6 runs (117 atoms): 1,626 to 2,444 s each on 4 vCPUs (AMD EPYC).", "r²SCAN relaxation of the glass in the DFT code, 6 runs (117 atoms): 111 to 686 s each on 16 vCPUs (AMD EPYC, Intel Xeon).", "levels of the glass in the DFT code, once with HSE06 and twice with dielectric-dependent PBE0, 6 runs (117 atoms): 167 to 436 s each on 16 vCPUs (AMD EPYC, Intel Xeon).", "melt and quench of the insulator on the channel with PET-MAD, 10 runs (288 atoms): 815 to 1,579 s each on 16 vCPUs (AMD EPYC, Intel Xeon).", "r²SCAN relaxation of the stack in the DFT code, 10 runs (384 atoms): 154 to 683 s each on 16 vCPUs (AMD EPYC, Intel Xeon)."]}